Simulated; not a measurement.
{"material": "amorphous SiO₂/largely crystalline HfO₂ with an oxide layer of 50% B and 50% P", "family": "dipole layers between amorphous silica and largely crystalline hafnia", "design": {"dopant": "P", "codopant": "B", "share": 50}, "added_cations_1e14_per_cm2": {"B": 3.63, "P": 3.63}, "method": "Learned potentials made this structure. NEP89 quenched the two films, and PET-MAD relaxed them, and then, with every mass set to 25 u, melted the middle of the stack at 5000 K, held it at 3200 K for 4.5 ps, cooled it to 1400 K in 9 ps and then to 100 K, and relaxed it. r²SCAN at 500 eV (PAW, Γ point, dipole correction) then relaxed it for up to 12 steps, towards 0.12 eV/Å. Atoms tagged 0 stayed where the potentials put them, and those tagged 2 moved as one body. The undoped stacks' and crystalline oxides' values were calculated beforehand in the DFT code, with the same PAW files. A threshold shift is the vacuum step of a blank, which is the same stack with a layer of HfO₂, less this stack's. In trials with P alone, no chain of bonds joined the silica to the hafnia in 3 of 16 cells. The shift of such a cell is that of two separate faces with the oxide between them, and not of a bonded gate stack.", "check_against_measurements": "This method missed its check: for six elements, differences between mean shifts were 0.32 V off, where 0.25 was allowed and predicting no change gives 0.44. That supports a large change's direction, and not its size. The other quantities are unchecked. No measured shift was compared for B. No measured shift was compared for P.", "limits": "There is no silicon channel, gate metal or fixed charge, and the layer was put at the interface by hand. The potentials have no explicit long-range electrostatics. PET-MAD's energies favour large dipoles more than r²SCAN's do, so it probably exaggerates differences between layers. The slab's free faces can set its gap. The melt's height is fixed by an assumed volume for each oxide, which the added thickness mostly repeats.", "note": "This is one small glass. Its step scatters from glass to glass by 0.6 to 1.2 V, depending on the layer, so only the mean of many is a prediction. A state's shares are as the DFT code divides it among the atoms, and another division would give other shares.", "zero_of_the_shifts": "The blank only adds HfO₂ to HfO₂, which should shift nothing, yet its vacuum step lies 0.26 ± 0.05 V from that of the stack with no layer, for an unknown cause. So the zero of these shifts is unsure by about that much, and those from the blank were mostly more negative than the measured ones.", "threshold_shift_of_all_cells_V": {"mean": -0.343, "standard_error": 0.113, "cells": 126, "mean_from_the_stack_with_no_layer": -0.078}, "r2SCAN": {"vacuum_step_hafnia_less_silica_eV": -0.445, "slab_gap_eV": 4.44, "highest_filled_state_shares": {"Si": 0.0, "O": 0.95, "Hf": 0.04, "P": 0.0, "B": 0.01}, "lowest_empty_state_shares": {"Si": 0.0, "O": 0.39, "Hf": 0.61, "P": 0.0, "B": 0.0}, "threshold_shift_V": -1.576, "largest_force_left_eV_per_angstrom": 0.091, "dopants": {"B": {"effective_coordination_number": 2.91, "oxygen_bond_angstrom": 1.363, "share_of_its_oxygens_on_Si": 0.33, "share_of_its_oxygens_on_Hf": 0.33}, "P": {"effective_coordination_number": 3.91, "oxygen_bond_angstrom": 1.53, "share_of_its_oxygens_on_Si": 0.31, "share_of_its_oxygens_on_Hf": 0.38}}, "Si_O_Si_bridges": 43, "oxygens_on_one_Si": 10, "O_O_bonds": 0}, "structure_from_the_learned_potentials": {"cell_angstrom": [10.5, 10.5, 29.0], "elements": "Si O O Si O O Si O O O O O O O O O O O Si Si O Si O O O O Si Si O O Si O O Si Si O Si O Si Si O O O O Si Si O O O O O O O Si Si O O O Si Si Si O O Si O O O Si O O O Si O Hf Hf O Hf O O O Hf O O Hf O O O O O O Hf Hf Hf O O O O Hf O Hf Hf O O Hf Hf O O Hf O Hf Hf O Hf O Hf O Hf O O O O O Hf O O Hf O O O Hf O O O O O O O O O O O Hf O Hf P O O O O O P O O B O O O O B B P O O O P O B O", "tags": "110110010111001001101111011001000100010100000111100100100011011010001010111222122112212221121211222211121221122221121111221122121121211221221112111111111111111111111111", "positions_angstrom": [[4.119, 9.643, 11.248], [3.396, 6.698, 9.561], [6.627, 9.704, 5.176], [9.452, 1.596, 11.583], [7.77, 6.64, 11.914], [6.718, 4.893, 7.369], [4.509, 2.993, 8.082], [5.884, 2.929, 8.953], [7.6, 8.615, 7.467], [9.428, 7.412, 16.55], [5.352, 5.841, 11.145], [5.416, 10.424, 11.87], [5.556, 5.339, 5.032], [1.045, 4.351, 5.693], [4.203, 9.793, 9.641], [8.348, 3.036, 8.033], [1.243, 9.675, 5.306], [7.456, 4.846, 9.898], [1.882, 4.312, 11.962], [0.204, 8.68, 6.083], [4.068, 8.074, 11.672], [6.685, 0.664, 12.55], [2.702, 10.314, 11.718], [7.562, 5.753, 15.556], [4.457, 6.346, 7.152], [7.893, 1.116, 11.565], [3.902, 6.56, 11.09], [7.862, 9.688, 6.252], [9.864, 2.401, 5.996], [1.729, 3.614, 10.512], [4.021, 10.445, 8.192], [7.293, 3.114, 5.584], [2.915, 6.08, 5.059], [0.874, 2.589, 9.581], [3.371, 5.82, 8.214], [4.822, 3.277, 6.503], [7.117, 3.914, 8.613], [9.42, 7.247, 9.075], [1.555, 5.878, 5.948], [6.864, 6.15, 10.665], [3.652, 4.265, 8.632], [3.831, 10.454, 5.072], [1.917, 5.953, 7.53], [3.85, 1.557, 8.281], [6.113, 4.17, 6.031], [1.304, 10.447, 10.893], [6.814, 7.47, 9.7], [9.194, 6.781, 13.824], [4.197, 3.037, 14.248], [1.891, 1.73, 5.925], [5.171, 9.845, 7.21], [1.486, 1.08, 9.732], [8.015, 0.734, 6.741], [0.844, 2.901, 6.429], [8.552, 6.992, 15.324], [9.223, 9.119, 5.574], [2.683, 10.059, 7.356], [0.941, 3.118, 8.043], [10.288, 8.657, 9.178], [8.035, 8.192, 8.946], [2.395, 0.167, 5.87], [2.855, 5.603, 11.9], [0.019, 0.383, 11.787], [8.362, 2.306, 6.562], [8.888, 9.491, 9.553], [4.749, 7.971, 5.153], [0.517, 7.113, 5.691], [4.431, 6.442, 5.538], [0.963, 8.989, 10.232], [0.293, 8.938, 7.69], [9.88, 2.443, 10.26], [5.069, 9.499, 5.611], [10.357, 9.239, 18.295], [6.222, 2.141, 19.819], [9.132, 0.254, 17.787], [3.7, 9.117, 22.148], [4.818, 7.369, 22.437], [6.183, 0.366, 23.91], [2.83, 5.797, 18.951], [3.699, 5.622, 22.149], [4.815, 0.368, 22.435], [10.414, 5.512, 18.269], [2.105, 2.216, 15.208], [7.481, 9.111, 23.538], [3.7, 2.12, 22.147], [0.02, 7.337, 20.235], [8.951, 5.615, 22.149], [6.227, 2.112, 21.951], [8.625, 0.362, 23.96], [7.936, 3.64, 16.641], [9.164, 7.437, 18.593], [2.233, 9.116, 23.542], [1.086, 5.461, 19.863], [3.376, 3.869, 23.961], [4.203, 6.78, 16.5], [5.028, 3.913, 20.282], [8.625, 3.86, 23.959], [4.815, 3.87, 22.435], [8.63, 7.363, 23.966], [7.478, 2.111, 23.536], [5.198, 0.488, 17.313], [7.908, 5.806, 18.324], [9.681, 2.532, 12.905], [2.23, 2.118, 23.537], [3.962, 7.457, 18.391], [0.934, 3.868, 23.911], [8.952, 9.111, 22.148], [1.103, 9.409, 19.849], [2.015, 2.542, 17.744], [10.069, 7.363, 22.44], [10.065, 3.863, 22.436], [0.981, 9.106, 21.958], [7.48, 5.612, 23.538], [2.157, 0.565, 19.745], [6.437, 9.012, 19.841], [3.382, 7.37, 23.968], [0.885, 2.064, 19.766], [7.643, 7.338, 20.188], [6.181, 2.011, 13.325], [5.502, 0.307, 20.39], [6.229, 9.109, 21.954], [6.188, 7.363, 23.911], [3.647, 3.855, 18.627], [2.183, 3.65, 20.006], [6.184, 3.866, 23.909], [2.23, 5.618, 23.541], [2.402, 8.412, 18.819], [0.977, 2.112, 21.953], [7.529, 3.733, 19.718], [8.998, 4.041, 18.33], [6.228, 5.613, 21.953], [4.745, 2.138, 18.446], [0.978, 5.612, 21.955], [10.2, 3.903, 20.292], [10.128, 0.416, 20.342], [3.376, 0.369, 23.96], [8.95, 2.11, 22.145], [5.156, 9.164, 18.242], [0.939, 7.362, 23.916], [0.934, 0.368, 23.911], [7.948, 9.155, 18.508], [6.533, 5.616, 19.789], [5.092, 7.347, 20.175], [10.066, 0.362, 22.436], [1.972, 1.465, 16.618], [6.413, 3.983, 14.77], [3.244, 0.595, 16.709], [0.381, 4.747, 12.438], [5.9, 9.882, 15.703], [5.242, 5.452, 18.147], [7.281, 9.699, 15.142], [8.387, 10.412, 15.905], [7.481, 8.201, 14.999], [4.477, 5.523, 16.888], [7.096, 1.024, 18.315], [3.861, 4.362, 16.627], [2.258, 3.2, 13.07], [8.532, 4.676, 12.915], [8.505, 6.07, 12.893], [2.833, 2.818, 14.241], [9.872, 4.0, 13.412], [0.678, 0.718, 16.635], [7.364, 10.209, 13.663], [10.18, 4.087, 14.832], [5.636, 2.68, 14.626], [5.757, 1.854, 15.842], [7.381, 4.43, 15.736], [9.77, 2.119, 18.373]]}, "structure_after_r2SCAN": {"cell_angstrom": [10.5, 10.5, 29.0], "elements": "Si O O Si O O Si O O O O O O O O O O O Si Si O Si O O O O Si Si O O Si O O Si Si O Si O Si Si O O O O Si Si O O O O O O O Si Si O O O Si Si Si O O Si O O O Si O O O Si O Hf Hf O Hf O O O Hf O O Hf O O O O O O Hf Hf Hf O O O O Hf O Hf Hf O O Hf Hf O O Hf O Hf Hf O Hf O Hf O Hf O O O O O Hf O O Hf O O O Hf O O O O O O O O O O O Hf O Hf P O O O O O P O O B O O O O B B P O O O P O B O", "tags": "110110010111001001101111011001000100010100000111100100100011011010001010111222122112212221121211222211121221122221121111221122121121211221221112111111111111111111111111", "positions_angstrom": [[4.113, 9.62, 11.238], [3.387, 6.702, 9.553], [6.627, 9.704, 5.176], [9.439, 1.599, 11.575], [7.72, 6.69, 11.879], [6.718, 4.893, 7.369], [4.509, 2.993, 8.082], [5.884, 2.931, 8.946], [7.6, 8.615, 7.467], [9.38, 7.382, 16.495], [5.33, 5.815, 11.112], [5.432, 10.366, 11.839], [5.556, 5.339, 5.032], [1.045, 4.351, 5.693], [4.193, 9.772, 9.627], [8.348, 3.036, 8.033], [1.243, 9.675, 5.306], [7.459, 4.847, 9.891], [1.846, 4.314, 11.927], [0.204, 8.68, 6.083], [4.052, 8.056, 11.662], [6.712, 0.57, 12.537], [2.706, 10.312, 11.7], [7.549, 5.682, 15.458], [4.457, 6.346, 7.152], [7.892, 1.086, 11.546], [3.884, 6.546, 11.086], [7.862, 9.688, 6.252], [9.864, 2.401, 5.996], [1.735, 3.595, 10.484], [4.021, 10.445, 8.192], [7.293, 3.114, 5.584], [2.915, 6.08, 5.059], [0.866, 2.571, 9.576], [3.371, 5.82, 8.214], [4.822, 3.277, 6.503], [7.117, 3.914, 8.613], [9.417, 7.24, 9.063], [1.555, 5.878, 5.948], [6.836, 6.148, 10.642], [3.652, 4.265, 8.632], [3.831, 10.454, 5.072], [1.917, 5.953, 7.53], [3.85, 1.557, 8.281], [6.113, 4.17, 6.031], [1.299, 10.446, 10.896], [6.791, 7.448, 9.649], [9.129, 6.848, 13.785], [4.184, 3.024, 14.021], [1.891, 1.73, 5.925], [5.171, 9.845, 7.21], [1.475, 1.059, 9.711], [8.015, 0.734, 6.741], [0.844, 2.901, 6.429], [8.485, 6.964, 15.291], [9.223, 9.119, 5.574], [2.683, 10.059, 7.356], [0.941, 3.118, 8.043], [10.277, 8.654, 9.18], [8.03, 8.177, 8.942], [2.395, 0.167, 5.87], [2.833, 5.594, 11.879], [0.032, 0.413, 11.794], [8.362, 2.306, 6.562], [8.872, 9.482, 9.545], [4.749, 7.971, 5.153], [0.517, 7.113, 5.691], [4.431, 6.442, 5.538], [0.945, 8.989, 10.235], [0.293, 8.938, 7.69], [9.869, 2.429, 10.238], [5.069, 9.499, 5.611], [10.328, 9.179, 18.184], [6.149, 2.099, 19.723], [9.11, 0.212, 17.752], [3.628, 9.067, 22.044], [4.745, 7.319, 22.332], [6.11, 0.316, 23.805], [2.766, 5.744, 18.822], [3.626, 5.572, 22.044], [4.743, 0.318, 22.33], [10.358, 5.464, 18.181], [2.178, 2.134, 15.13], [7.408, 9.061, 23.433], [3.628, 2.07, 22.042], [-0.044, 7.293, 20.141], [8.878, 5.565, 22.044], [6.154, 2.062, 21.846], [8.553, 0.312, 23.855], [7.908, 3.564, 16.535], [9.096, 7.394, 18.528], [2.16, 9.066, 23.437], [1.032, 5.419, 19.762], [3.304, 3.82, 23.856], [4.143, 6.727, 16.369], [4.958, 3.881, 20.17], [8.552, 3.81, 23.854], [4.742, 3.82, 22.33], [8.557, 7.314, 23.861], [7.405, 2.061, 23.431], [5.142, 0.441, 17.254], [7.844, 5.757, 18.226], [9.621, 2.578, 12.866], [2.157, 2.068, 23.432], [3.911, 7.396, 18.268], [0.861, 3.818, 23.806], [8.879, 9.061, 22.043], [1.044, 9.351, 19.752], [1.989, 2.487, 17.632], [9.997, 7.313, 22.336], [9.993, 3.813, 22.331], [0.908, 9.056, 21.853], [7.408, 5.562, 23.433], [2.075, 0.518, 19.649], [6.362, 8.95, 19.751], [3.309, 7.32, 23.863], [0.829, 2.024, 19.666], [7.57, 7.276, 20.094], [6.194, 1.857, 13.379], [5.422, 0.247, 20.263], [6.156, 9.06, 21.849], [6.116, 7.314, 23.806], [3.583, 3.808, 18.508], [2.12, 3.61, 19.893], [6.111, 3.816, 23.804], [2.157, 5.568, 23.436], [2.38, 8.359, 18.777], [0.904, 2.062, 21.848], [7.458, 3.682, 19.615], [8.942, 4.001, 18.253], [6.155, 5.563, 21.848], [4.663, 2.078, 18.379], [0.905, 5.562, 21.85], [10.133, 3.866, 20.19], [10.031, 0.365, 20.204], [3.303, 0.319, 23.855], [8.877, 2.061, 22.04], [5.144, 9.077, 18.099], [0.866, 7.313, 23.811], [0.862, 0.318, 23.806], [7.919, 9.139, 18.484], [6.457, 5.558, 19.687], [5.02, 7.286, 20.06], [9.993, 0.312, 22.331], [1.951, 1.39, 16.53], [6.393, 3.931, 14.66], [3.178, 0.47, 16.671], [0.33, 4.773, 12.323], [5.86, 9.985, 15.539], [5.182, 5.413, 18.025], [7.25, 9.646, 15.084], [8.364, 10.324, 15.856], [7.331, 8.126, 15.068], [4.428, 5.471, 16.754], [7.028, 0.996, 18.213], [3.838, 4.297, 16.492], [2.149, 3.205, 13.047], [8.506, 4.732, 12.859], [8.46, 6.124, 12.857], [2.824, 2.791, 14.152], [9.846, 4.052, 13.34], [0.635, 0.688, 16.507], [7.427, 10.046, 13.569], [10.193, 4.163, 14.746], [5.572, 2.653, 14.568], [5.531, 1.93, 15.847], [7.36, 4.362, 15.638], [9.735, 2.092, 18.268]]}, "run_times": ["melt and quench of 2 cells with the learned potential PET-MAD, 64 runs (168 atoms): 2,124 to 6,098 s each on 4 vCPUs (AMD EPYC, Intel Xeon).", "r²SCAN relaxation, 128 runs (168 atoms): 118 to 1,279 s each on 16 vCPUs (AMD EPYC, Intel Xeon).", "HSE06 single point, 4 runs (168 atoms): 417 to 1,063 s each on 16 vCPUs (AMD EPYC, Intel Xeon)."]}